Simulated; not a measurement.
{"formula": "YbRh3C", "space_group": "Pm-3m", "property": "magnetic ground state among collinear orders", "method": {"name": "r²SCAN", "program": "dft", "known_error": "On compounds of Ce, Yb and the actinides in our tests, it told rightly whether a magnet has a net moment or is an antiferromagnet in 29 of 41, and gave moments to 30 of 43 that have no magnetic order."}, "notes": ["The moments are spins alone, and a site's is that within a sphere whose radius is about 0.4 of its atom's shortest bond.", "r²SCAN binds trivalent Yb too weakly, by about 0.6 eV for each Yb atom beyond its usual error, and divalent YbCl₂ by 0.4, in our tests against measurement. It also puts Yb's filled 4f levels too high, which narrows the gap of a compound of divalent Yb or closes it.", "r²SCAN can give a metal moments that are too large, or that the real one lacks, and can choose the wrong order."], "caution": "Some of these results are doubtful; see the notes after them.", "structure": {"cell": {"a": 4.132}, "sites": [["Yb", "1a", 0, 0, 0], ["Rh", "3c", 0, 0.5, 0.5], ["C", "1b", 0.5, 0.5, 0.5]], "relaxed_in": "r²SCAN", "starting_structure": "a calculated one from the Materials Project"}, "values": {"magnetic_order": "antiferromagnetic", "kind_of_order_is_decided_in_this_method": false, "net_moment_μB_per_formula_unit": 0.0, "site_moments_μB": {"Yb": [0.6, -0.6]}, "list_of_orders": [{"order": "the ground state's order (spins opposed in 2/3 of the Yb–Yb pairs at 4.13 Å)", "energy_meV_per_magnetic_atom": -81}, {"order": "spins opposed in 1/3 of the Yb–Yb pairs at 4.13 Å", "energy_meV_per_magnetic_atom": -10.9}, {"order": "parallel spins", "energy_meV_per_magnetic_atom": 0}, {"order": "spins opposed in all of the Yb–Yb pairs at 4.13 Å", "energy_meV_per_magnetic_atom": 11.4}]}, "ground_state": {"method": "r²SCAN", "program": "dft", "energy_above_hull_meV_per_atom": 0}, "notes_on_the_results": {"notes": ["By their coarse meshes of k-points, the list's energies can be several meV off.", "The magnetic order is undecided, since the states that were compared may fill their orbitals differently. The values are for the one that ends lowest. Spins are opposed in 2/3 of the Yb–Yb pairs at 4.13 Å and in 2/3 at 5.84 Å. The spins form alternating (110) layers, 2.9 Å apart.", "This is the lowest state found from five collinear starts. The list's distances and energies, per Yb, are from rougher runs with fewer k-points, on the structure relaxed from parallel spins. With the full k-points, and relaxed only where that promised a gain, this state lies 83 meV per Yb below parallel spins. Relaxing this order promised next to no gain, so its structure is the one to which the parallel start relaxed. The list leaves out the state without moments, which lies at +88.", "In our runs on such 4f spins, the parallel order and the best opposed one mostly lie within a few meV, so a difference this large probably comes from another filling of the 4f orbitals. So the order is in doubt.", "Its bands and formation energy have no values with spin–orbit coupling, since the further runs for that didn't find the crystal's magnetic state again.", "Their spin moments in μB with the coupling, and in brackets without it, are: Yb 0.50 (0.59), net 0.00 (0.66) per formula unit."]}}